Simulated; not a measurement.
{"formula": "Ca2Pt3Al9", "space_group": "Cmcm", "property": "electric field gradients and quadrupole couplings", "method": {"name": "r²SCAN", "program": "dft", "known_error": "These runs use's own PAW data, which differ from the ground state's."}, "notes": ["The gradients are for atoms at rest. Vzz is the tensor's principal value of largest size. A coupling is the size of eQVzz/h, for the isotope's tabulated quadrupole moment Q (Stone, IAEA, INDC(NDS)-0833, 2021). A site's number counts its element's sites in the structure's order.", "Spin–orbit coupling is left out, which can move the gradients at and beside Pt. In our tests it moved some heavy elements' by next to nothing, and Bi's in Bi₂Se₃ by over half."], "caution": "Some of these results are doubtful; see the notes after them.", "structure": {"cell": {"a": 13.11, "b": 7.624, "c": 9.483}, "sites": [["Ca", "8g", 0.163, 0.1666, 0.25], ["Pt", "4a", 0, 0, 0], ["Pt", "8e", 0.329, 0, 0], ["Al", "4c", 0, 0.8689, 0.25], ["Al", "8f", 0, 0.3334, 0.0556], ["Al", "8g", 0.1023, 0.5578, 0.25], ["Al", "16h", 0.167, 0.1677, 0.5754]], "relaxed_in": "r²SCAN", "starting_structure": "a measured one from the Crystallography Open Database"}, "values": {"sites": {"Ca": {"Vzz_1e21_V_per_m2": -0.13, "asymmetry": 0.96, "isotope": "43Ca", "quadrupole_coupling_size_MHz": 0.128, "highest_NQR_line_MHz": 0.025}, "Pt1": {"Vzz_1e21_V_per_m2": 3.04, "asymmetry": 0.03, "Vzz_axis": "towards a neighbouring Al"}, "Pt2": {"Vzz_1e21_V_per_m2": 2.71, "asymmetry": 0.22, "Vzz_axis": "along c"}, "Al1": {"Vzz_1e21_V_per_m2": 1.48, "asymmetry": 0.85, "isotope": "27Al", "quadrupole_coupling_size_MHz": 5.26, "highest_NQR_line_MHz": 1.42}, "Al2": {"Vzz_1e21_V_per_m2": 3.33, "asymmetry": 0.1, "isotope": "27Al", "quadrupole_coupling_size_MHz": 11.8, "highest_NQR_line_MHz": 3.53}, "Al3": {"Vzz_1e21_V_per_m2": 1.57, "asymmetry": 0.74, "isotope": "27Al", "quadrupole_coupling_size_MHz": 5.55, "highest_NQR_line_MHz": 1.53}, "Al4": {"Vzz_1e21_V_per_m2": 2.07, "asymmetry": 0.21, "isotope": "27Al", "quadrupole_coupling_size_MHz": 7.34, "highest_NQR_line_MHz": 2.18}}}, "ground_state": {"method": "r²SCAN", "program": "dft", "energy_above_hull_meV_per_atom": 0, "magnetic_order": "none"}, "notes_on_the_results": {"notes": ["At Pt1, a coarser mesh of k-points changes the gradient by 14%.", "At Pt2, a coarser mesh of k-points changes the gradient by 14%.", "By Löwdin's projections in the DFT code, Pt1's d orbitals hold 8.97 electrons, and dxy + dx²−y² − (dxz + dyz)/2 − dz² is +0.05, with z along the axis of Vzz; Pt2's d orbitals hold 8.97 electrons, and dxy + dx²−y² − (dxz + dyz)/2 − dz² is −0.01, with z along the axis of Vzz. These counts move charge from anions to cations, so they compare only between sites with like neighbours, and to about 0.03 electron. A positive imbalance makes Vzz more positive, but uneven p orbitals, which aren't counted, often outweigh it.", "The gradient at Pt1 and Pt2 is what is left of large parts that cancel.", "At Ca, Al1, Al2, Al3 and Al4, a coarser mesh of k-points may change the gradient by up to a quarter, or by 0.04 × 10²¹ V/m² where it is small.", "We haven't compared a gradient at Pt1 and Pt2 with measurement, so the known error doesn't cover it.", "Where the asymmetry is near 1, Vzz's sign and axis say little."]}, "run_times": {"this_property": ["r²SCAN single point with electric field gradients (28 atoms, 240 k-points): 84 s on 4 vCPUs (Intel Xeon).", "r²SCAN single point with electric field gradients on a coarser k-mesh as a check (28 atoms, 128 k-points): 32 s on 4 vCPUs (Intel Xeon).", "r²SCAN single point (28 atoms, 192 k-points): 21 s on 16 vCPUs (AMD EPYC).", "Together these used 13 vCPU-minutes."]}}